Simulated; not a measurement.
{"formula": "Ca2WN3", "space_group": "P-1", "property": "electronic permittivity and Born charges", "method": {"name": "HSE06 perturbation theory, with the ions held, on the structure from r²SCAN", "program": "dft", "known_error": "In our tests of HSE06 on 19 crystals without moments, the electronic permittivity was typically 2% from the measured one, and at worst 35% too low."}, "notes": ["The indices and the reflectance, at normal incidence, hold well below the gap and above the vibrations, and the polarisability is by Clausius and Mossotti's relation. A single permittivity is a mean over directions, and the single index and the reflectance follow from the mean electronic permittivity. The principal indices are listed lowest first, and the birefringence is their spread.", "Tensors have x along a and y in the plane of a and b, and a Born tensor is that of the atom at its site's listed position, with a row for each direction of the field. An element's sites are numbered in the structure's order.", "The structure's stability wasn't tested in HSE06.", "The values leave out spin–orbit coupling.", "The remaining notes are on the crystal's structure and ground state.", "The gap in r²SCAN is typically 20 to 30% too narrow, by our tests."], "caution": "Some of these results are doubtful; see the notes after them.", "values": {"electronic_permittivity": 5.65, "refractive_index": 2.38, "principal_refractive_indices": [2.256, 2.31, 2.554], "birefringence": 0.298, "reflectance_below_the_gap": 0.166, "electronic_polarisability_Å3_per_formula_unit": 13.3, "electronic_permittivity_tensor": [[5.26, -0.21, -0.29], [-0.21, 5.35, 0.32], [-0.29, 0.32, 6.34]], "born_charges_e": [{"site": "Ca1", "mean": 2.52, "tensor": [[2.7, -0.17, -0.22], [-0.01, 2.32, 0.3], [-0.03, 0.15, 2.53]]}, {"site": "Ca2", "mean": 2.61, "tensor": [[2.56, 0.26, 0.18], [0.06, 2.84, -0.39], [0.01, -0.26, 2.42]]}, {"site": "W", "mean": 1.25, "tensor": [[0.08, -0.57, 0.53], [-0.89, 2.54, -0.62], [0.7, -0.88, 1.12]]}, {"site": "N1", "mean": -2.52, "tensor": [[-1.7, 0.88, 0.19], [0.91, -4.09, -0.55], [0.1, -0.59, -1.76]]}, {"site": "N2", "mean": -1.37, "tensor": [[-2.21, -0.55, -0.61], [-0.42, -1.32, 0.33], [-0.24, 0.34, -0.58]]}, {"site": "N3", "mean": -2.48, "tensor": [[-1.42, 0.16, -0.08], [0.36, -2.29, 0.93], [-0.53, 1.25, -3.72]]}]}, "structure": {"cell": {"a": 5.725, "b": 5.878, "c": 6.563, "alpha": 73.29, "beta": 69.71, "gamma": 63.51}, "sites": [["Ca", "2i", 0.0854, 0.195, 0.1843], ["Ca", "2i", 0.3549, 0.5631, 0.279], ["W", "2i", 0.3395, 0.0656, 0.6982], ["N", "2i", 0.0691, 0.3751, 0.7693], ["N", "2i", 0.3168, 0.8863, 0.4863], ["N", "2i", 0.4191, 0.82, 0.9334]], "relaxed_in": "r²SCAN", "starting_structure": "a guess, made by putting other elements into another crystal's structure, and relaxing or resizing it with learned potentials"}, "ground_state": {"method": "r²SCAN", "program": "dft", "energy_above_hull_meV_per_atom": 99, "magnetic_order": "none"}, "notes_on_the_results": {"notes": ["Where the gap without exact exchange is narrow or closed, as it is here, HSE06's electronic permittivity can be far off."]}, "run_times": {"this_property": ["HSE06 single point (12 atoms, 48 k-points): 17 s on 16 vCPUs (Intel Xeon).", "HSE06 DFPT permittivity and Born charges with their ground state (12 atoms, 48 k-points, further k-points of its own for the field's response): 3.3 min on 16 vCPUs (Intel Xeon).", "Together these used 58 vCPU-minutes."]}}